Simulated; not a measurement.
{"formula": "Ca3Ni4Si4", "space_group": "I-43m", "property": "electron–phonon coupling and superconductivity", "method": {"name": "Harmonic phonons and their coupling to the electrons by linear response in r²SCAN, without spin–orbit coupling, and then the isotropic Eliashberg equations, with an assumed μ* of 0.13, the conventional value (arXiv:cond-mat/9604124), which we take at the phonons' root mean square energy", "program": "dft", "known_error": "In our tests on 39 superconductors it gave 0.3 to 5.5 times the measured transition temperature, and typically 1.3 times, on 20 its λ was typically 1.5 times the value inferred from experiment, and a few metals that hardly superconduct, or don't, got transitions of up to 12 K."}, "notes": ["The mesh of phonons stands for a supercell 12 Å wide. The electrons' smearing of 0.4 eV, with which the phonons were calculated, can hide a weak charge-density wave. For the sums over the Fermi surface, the phonons and their coupling were interpolated onto a much denser mesh.", "In our test, V and two compounds of Ni got three to five times their measured transitions, and other crystals that are rich in V, Cr or Ni may too.", "A transition temperature of zero means that none was found down to 0.1 K.", "Our own script gets the gap at 0 K, which is Δ and not 2Δ, from the isotropic transition by Mitrović's fit, the coherence length from that gap, and the penetration depth from λ and the plasma energy, as means over directions for a crystal without defects."], "caution": "Some of these results are doubtful; see the notes after them.", "values": {"electron_phonon_coupling_lambda": 0.37, "lambda_by_the_element_that_moves": {"Ca": 0.1, "Ni": 0.17, "Si": 0.09}, "three_lowest_branches_share_of_lambda_percent": 11, "most_strongly_coupled_share_of_the_zone_that_gives_half_of_lambda_percent": 43, "superconducting_temperature_K": 0.2, "superconducting_temperature_at_other_mu_star_K": {"0.10": 0.56, "0.16": 0}, "superconducting_temperature_anisotropic_K": 0.23, "superconducting_temperature_by_mcmillans_formula_K": 0.22, "superconducting_temperature_by_allen_and_dynes_formula_K": 0.23, "superconducting_gap_meV": 0.03, "london_penetration_depth_nm": 72, "coherence_length_nm": 1600, "sommerfeld_coefficient_with_phonon_enhancement_mJ_per_K2_per_mol_of_formula_units": 23, "states_of_both_spins_at_fermi_level_per_eV_per_atom": 0.64, "plasma_energy_eV": 3.2, "root_mean_square_fermi_speed_1e6_m_per_s": 0.32, "coupling_weighted_logarithmic_mean_phonon_energy_meV": 22, "coupling_weighted_root_mean_square_phonon_energy_meV": 26, "lambda_times_mean_square_phonon_energy_meV2": 260, "phonon_energy_below_which_half_of_lambda_lies_meV": 22, "highest_phonon_energy_meV": 51}, "structure": {"cell": {"a": 7.15}, "sites": [["Ca", "6b", 0, 0.5, 0.5], ["Ni", "8c", 0.1335, 0.1335, 0.1335], ["Si", "8c", 0.3134, 0.3134, 0.3134]], "relaxed_in": "r²SCAN", "starting_structure": "a calculated one from the Alexandria database"}, "ground_state": {"method": "r²SCAN", "program": "dft", "energy_above_hull_meV_per_atom": 8, "magnetic_order": "none"}, "notes_on_the_results": {"notes": ["The density of states is averaged over much less than 0.1 eV, and a mean over that range differs from it.", "The anisotropic transition temperature is from equations that let the gap vary over the Fermi surface, and follow the density of states away from the Fermi level. At a quarter of that temperature, the middle 90% of the states at the Fermi level have gaps of 0.033 to 0.037 meV, a spread of 10% of their mean. With a transition under 1 K, that spread is unsure, and isn't among the values.", "With an eighth of the points on the mesh for the Fermi surface, λ comes out within 1%, and the transition within 0.1 K. The density of states on the mesh for the Fermi surface is 3% above the converged one, so λ is probably about as much too high. The figure that is given for the states at the Fermi level is the converged one, and not the mesh's. The phonons' own mesh wasn't refined."]}, "run_times": {"this_property": ["r²SCAN single point, 2 runs (11 atoms): 6 s (4×4×4 k-mesh) and 14 s (8×8×8 k-mesh) on 4 vCPUs (Intel Xeon).", "r²SCAN relaxation (11 atoms, 6×6×6 k-mesh, 2 steps): 14 s on 4 vCPUs (Intel Xeon).", "r²SCAN DFPT electron–phonon coupling with its ground state, Boltzmann resistivity and Eliashberg equations (11 atoms, 6×6×6 k-mesh, 2×2×2 q-mesh, 14×14×14 fine k- and q-mesh): 18 min on 16 vCPUs (Intel Xeon).", "Together these used 4.8 vCPU-hours."]}}